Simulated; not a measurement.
{"formula": "Mn7F16", "space_group": "R-3", "property": "band gap", "method": {"name": "HSE06, without phonons or spin–orbit coupling", "program": "dft", "known_error": "In our tests on 44 magnetic insulators of 3d metals, HSE06 missed the measured gap, mostly an edge of absorption, by 0.7 eV on average, and was usually too wide."}, "notes": ["Whether the gap is direct is judged in the zone of the magnetic cell, which is twice as large as the crystal's primitive cell and folds its bands.", "The remaining notes are on the crystal's structure and ground state.", "r²SCAN+U can choose the wrong magnetic order, or give one to a crystal that really has none."], "values": {"band_gap_eV": 1.89, "gap_type": "direct", "least_direct_gap_eV": 1.89, "sizes_of_the_largest_moments_within_atomic_spheres_μB": {"Mn": 4.18}}, "structure": {"cell": {"a": 6.472, "c": 25.952}, "sites": [["Mn", "3a", 0, 0, 0], ["Mn", "18f", 0.0033, 0.3665, 0.887], ["F", "6c", 0, 0, 0.2366], ["F", "6c", 0, 0, 0.4289], ["F", "18f", 0.0173, 0.2798, 0.1379], ["F", "18f", 0.009, 0.2365, 0.9582]], "relaxed_in": "r²SCAN+U (U = 1.7 eV on Mn)", "starting_structure": "a calculated one from the Materials Project"}, "ground_state": {"method": "r²SCAN+U", "program": "dft", "energy_above_hull_meV_per_atom": 30, "band_gap_eV": 1.18, "magnetic_order": "antiferromagnetic"}, "run_times": {"this_property": ["HSE06 single point with band energies (46 atoms, 18 k-points, bands at 6 k-points, spin-polarised): 1.8 min on 32 vCPUs (AMD EPYC)."]}}